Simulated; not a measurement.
{"material": "amorphous Si₅₉Zr₂₂Al₁₉ oxynitride with 59% N", "family": "silicate glasses and oxynitrides", "design": {"base": "Si", "second": "Zr", "second_percent": 22, "third": "Al", "third_percent": 19, "fourth": null, "fourth_percent": 0, "nitrogen": 59}, "nominal_atomic_percent": {"Al": 7.69, "N": 35.12, "O": 24.41, "Si": 23.88, "Zr": 8.9}, "method": "One cell of this glass, which learned potentials quenched from the melt and DFT then relaxed. One cell's values scatter about the glass's. Springs kept the hot anions from pairing. So fast a quench leaves more disorder than a real glass has, and the composition may really crystallise or unmix. VASP then calculated the cells in r²SCAN+rVV10 at one k-point, without spin. A cell counts as relaxed if no force is over 0.15 eV/Å. A learned potential proposes how the ions follow a strain or a field, and directions in which it slides are pinned. That can leave one cell's modulus a fifth too high. The moduli are Voigt's averages, an upper bound. Neighbours are counted within 1.32 times the cation's usual distance to its three nearest anions, and their means are over the cations. The mean bond length averages each kind of bond's median. The formation energy is from the elements' crystals and molecules, whose runs had their own cutoff and k-meshes, with no correction. The electrons' responses are plain r²SCAN's. The spectrum is of independent electrons on a finer mesh, with the empty bands raised by HSE06's shift. Tauc's line is fitted where α is 30,000 to 200,000 per cm, and no gap is given where it ends well below the cells' lowest transitions. The index is at 633 nm, from ε∞ in a finite field, with that spectrum's dispersion.", "check_against_measurements": {"summary": "Against measurements on dense films and bulk glasses of oxides and oxynitrides, this method's mean error, and its root-mean-square error in a change, were: density 1% low and 5% (45 cases); Young's modulus 18% low and 21% (29 cases); index 1% high and 3% (34 cases); dielectric constant κ 3% low and 37% (76 cases); Tauc gap 13% low and 23% (31 cases, and 1 with no value). Over amorphous materials of all sorts, they were 1% high and 2% for 50 bond lengths, and 1% high and 13% for 53 coordination numbers. No formation energy or thermal conductivity was compared.", "properties": {"density": {"bar": "met", "least_change_taken_as_resolved": "12%"}, "Young's modulus": {"bar": "missed, with an error in a change of 21% (23% among films), against a bar of 11% and 64% for predicting no change", "least_change_taken_as_resolved": "26%"}, "refractive index": {"bar": "missed, with an error in a change of 4.1% among films, against a bar of 3.5% and 19% for predicting no change", "least_change_taken_as_resolved": "7%"}, "dielectric constant κ": {"bar": "missed, with an error in a change of 37% (45% among films), against a bar of 15% and 90% for predicting no change", "least_change_taken_as_resolved": "45%"}, "Tauc gap": {"bar": "missed, with an error in a change of 23%, against a bar of 9% and 39% for predicting no change", "least_change_taken_as_resolved": "26%"}, "mean bond length": {"bar": "missed, with an error in a change of 2.7% among films, against a bar of 2% and 22% for predicting no change", "least_change_taken_as_resolved": "4%"}, "mean coordination number": {"bar": "missed, with an error in a change of 13% (15% among films), against a bar of 10% and 69% for predicting no change", "least_change_taken_as_resolved": "17%"}}}, "atoms_in_the_cell": {"Al": 8, "N": 34, "O": 25, "Si": 23, "Zr": 9}, "density_g_per_cm3": 3.57, "youngs_modulus_gpa": 150.453, "mean_coordination": 4.4, "mean_bond_length_angstrom": 1.857, "formation_energy_ev_per_atom": -1.992, "static_dielectric_constant": 11.186, "refractive_index": 2.051, "tauc_gap_ev": 3.726, "bulk_modulus_gpa": 124.388, "shear_modulus_gpa": 57.937, "electronic_dielectric_constant": 4.036, "hse06_gap_between_levels_at_gamma_ev": 3.367, "failures": [], "structure_from_the_learned_potential": {"cubic_cell_side_angstrom": 10.611, "positions_angstrom": {"Al": [[9.597, 10.424, 6.7], [6.744, 0.722, 0.064], [6.623, 8.937, 6.832], [4.562, 3.961, 0.393], [7.244, 6.345, 4.941], [3.239, 5.269, 6.263], [7.435, 8.567, 1.027], [9.295, 1.695, 10.555]], "N": [[8.946, 4.378, 2.832], [4.184, 6.778, 2.321], [2.281, 8.447, 7.386], [4.067, 8.262, 10.591], [8.738, 3.455, 0.282], [4.958, 0.644, 10.587], [0.874, 5.378, 3.682], [2.754, 0.816, 1.276], [4.754, 9.461, 6.736], [7.229, 5.555, 6.591], [3.288, 5.048, 4.372], [3.337, 2.946, 9.973], [9.296, 9.639, 4.84], [8.991, 8.137, 0.124], [9.027, 6.664, 4.304], [8.007, 9.156, 2.663], [7.551, 2.754, 5.934], [1.658, 6.166, 6.179], [6.005, 2.036, 3.536], [10.578, 5.699, 0.598], [6.402, 7.794, 8.382], [7.928, 1.081, 1.402], [1.113, 0.516, 3.642], [10.554, 1.541, 1.306], [8.171, 9.623, 7.521], [3.638, 0.631, 4.391], [0.827, 8.023, 4.054], [6.77, 4.086, 8.613], [0.042, 6.854, 8.59], [2.773, 10.547, 9.267], [1.707, 3.172, 2.403], [10.109, 1.594, 6.403], [3.351, 7.827, 4.708], [2.467, 0.549, 6.541]], "O": [[1.294, 3.26, 7.949], [10.201, 7.879, 6.463], [5.233, 1.515, 6.308], [7.623, 1.655, 9.471], [4.344, 6.652, 6.769], [8.913, 1.862, 3.861], [9.242, 3.732, 7.785], [4.528, 4.171, 2.126], [2.748, 9.06, 2.513], [6.036, 5.563, 3.931], [6.198, 3.224, 0.483], [5.197, 9.336, 2.989], [6.873, 0.057, 5.014], [4.774, 5.607, 10.331], [6.817, 9.613, 10.349], [6.434, 7.167, 0.962], [0.29, 10.015, 7.864], [10.315, 1.67, 9.155], [1.908, 2.831, 5.012], [6.898, 8.152, 5.183], [1.289, 7.68, 0.167], [3.688, 4.336, 7.656], [9.824, 4.029, 5.267], [2.075, 5.283, 9.501], [0.378, 9.429, 1.879]], "Si": [[1.887, 6.618, 4.531], [1.432, 1.554, 2.075], [1.957, 3.999, 3.823], [4.875, 6.932, 0.729], [1.312, 9.442, 3.247], [3.654, 8.122, 6.38], [6.428, 1.699, 5.171], [1.886, 10.12, 7.79], [9.919, 8.031, 4.873], [0.854, 6.278, 9.924], [3.409, 1.276, 10.305], [4.134, 0.344, 6.033], [4.595, 5.346, 3.23], [4.039, 8.224, 3.217], [7.721, 4.017, 7.173], [10.41, 2.559, 7.835], [9.169, 2.529, 5.346], [9.801, 5.144, 4.078], [7.652, 9.389, 4.296], [2.079, 1.201, 4.964], [7.386, 3.267, 9.906], [0.935, 7.284, 7.233], [2.55, 3.886, 8.764]], "Zr": [[4.686, 0.678, 2.658], [9.39, 0.283, 2.646], [5.77, 5.871, 8.114], [5.05, 9.425, 9.284], [10.105, 7.434, 1.543], [2.364, 9.323, 0.377], [8.707, 8.034, 8.669], [10.385, 3.926, 1.476], [7.488, 2.965, 2.293]]}}, "structure_relaxed_by_dft": {"cubic_cell_side_angstrom": 10.598, "positions_angstrom": {"Al": [[9.577, 10.411, 6.691], [6.737, 0.733, 0.063], [6.607, 8.927, 6.831], [4.564, 3.948, 0.386], [7.239, 6.333, 4.934], [3.249, 5.26, 6.259], [7.416, 8.552, 1.008], [9.281, 1.681, 10.546]], "N": [[8.955, 4.385, 2.806], [4.178, 6.764, 2.312], [2.275, 8.447, 7.371], [4.053, 8.249, 10.572], [8.738, 3.447, 0.281], [4.952, 0.664, 10.578], [0.894, 5.379, 3.688], [2.75, 0.806, 1.275], [4.75, 9.456, 6.736], [7.217, 5.55, 6.585], [3.306, 5.04, 4.376], [3.327, 2.942, 9.965], [9.275, 9.633, 4.828], [8.984, 8.148, 0.097], [9.025, 6.655, 4.3], [8.004, 9.11, 2.649], [7.546, 2.753, 5.921], [1.669, 6.162, 6.185], [5.986, 2.056, 3.532], [10.524, 5.706, 0.602], [6.403, 7.788, 8.388], [7.907, 1.074, 1.412], [1.115, 0.508, 3.634], [10.535, 1.518, 1.31], [8.149, 9.62, 7.512], [3.643, 0.627, 4.373], [0.827, 8.022, 4.072], [6.761, 4.081, 8.606], [0.053, 6.865, 8.595], [2.78, 10.534, 9.253], [1.7, 3.167, 2.398], [10.101, 1.592, 6.392], [3.35, 7.828, 4.697], [2.466, 0.55, 6.527]], "O": [[1.293, 3.262, 7.939], [10.18, 7.863, 6.465], [5.224, 1.526, 6.305], [7.618, 1.653, 9.454], [4.345, 6.652, 6.761], [8.897, 1.859, 3.856], [9.233, 3.727, 7.768], [4.505, 4.161, 2.115], [2.733, 9.02, 2.491], [6.052, 5.543, 3.905], [6.193, 3.205, 0.491], [5.193, 9.329, 2.977], [6.849, 0.057, 4.994], [4.776, 5.594, 10.304], [6.777, 9.609, 10.362], [6.433, 7.14, 0.956], [0.286, 10.002, 7.852], [10.31, 1.668, 9.152], [1.92, 2.827, 5.0], [6.883, 8.137, 5.178], [1.286, 7.64, 0.211], [3.69, 4.34, 7.66], [9.821, 4.023, 5.246], [2.065, 5.271, 9.511], [0.361, 9.407, 1.883]], "Si": [[1.887, 6.62, 4.537], [1.434, 1.545, 2.072], [1.972, 3.994, 3.816], [4.867, 6.918, 0.718], [1.31, 9.423, 3.244], [3.651, 8.12, 6.371], [6.414, 1.703, 5.162], [1.885, 10.118, 7.781], [9.9, 8.028, 4.874], [0.845, 6.266, 9.929], [3.395, 1.271, 10.297], [4.132, 0.348, 6.02], [4.597, 5.334, 3.221], [4.035, 8.211, 3.203], [7.703, 4.012, 7.166], [10.4, 2.552, 7.824], [9.161, 2.528, 5.337], [9.805, 5.141, 4.063], [7.628, 9.371, 4.28], [2.084, 1.196, 4.949], [7.381, 3.264, 9.896], [0.943, 7.277, 7.235], [2.547, 3.881, 8.762]], "Zr": [[4.703, 0.686, 2.637], [9.374, 0.266, 2.644], [5.756, 5.876, 8.118], [5.033, 9.435, 9.283], [10.041, 7.422, 1.563], [2.333, 9.294, 0.376], [8.723, 8.013, 8.625], [10.388, 3.92, 1.446], [7.487, 2.967, 2.307]]}}, "run_times": ["melt and quench on the learned potential PET-MAD-S 1.6 (with VASP's single points, to correct its pressure), 6 runs (96 to 104 atoms): 6,141 to 6,569 s each on 4 vCPUs (AMD EPYC).", "r²SCAN+rVV10 relaxation in VASP, 6 runs (96 to 104 atoms): 195 to 437 s each on 16 vCPUs (AMD EPYC, Intel Xeon).", "r²SCAN response to a field in VASP, 4 runs (99 to 101 atoms): 693 to 1,653 s each on 16 vCPUs (AMD EPYC, Intel Xeon).", "r²SCAN+rVV10 force constants in VASP, 4 runs (99 to 101 atoms): 460 to 560 s each on 16 vCPUs (AMD EPYC).", "r²SCAN+rVV10 elastic constants in VASP, 6 runs (96 to 104 atoms): 600 to 874 s each on 16 vCPUs (AMD EPYC, Intel Xeon).", "HSE06 levels in VASP, 4 runs (99 to 101 atoms): 108 to 190 s each on 16 vCPUs (AMD EPYC, Intel Xeon).", "r²SCAN optical spectrum in VASP, 4 runs (99 to 101 atoms): 365 to 657 s each on 16 vCPUs (AMD EPYC, Intel Xeon)."]}